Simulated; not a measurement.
{"formula": "CuC3N3H4Cl", "space_group": "P-1", "property": "large polarons", "method": {"name": "r²SCAN+rVV10, by Fröhlich's model and Feynman's solution of it, from the band masses, the Born charges and the vibrations at Γ, with the response to a field in r²SCAN", "program": "dft", "known_error": "In our tests on six simple semiconductors and halides, the electrons' coupling lay within 20% of the value that follows from measurements in five (listed by Devreese, arXiv:cond-mat/0004497) and was half of it in CuCl (whose measured phonon we took from memory), and holes, edges of d or f bands and compounds of Pb, Bi or Po weren't tested."}, "notes": ["Masses are in electron masses, at the polar phonons' energy from each band edge, and α is the Fröhlich coupling. The model leaves out short-range forces, which can trap a carrier whatever its α.", "Here k is in the reciprocal vectors of the cell that is given.", "The remaining notes are on the crystal's structure and ground state.", "r²SCAN binds monovalent Cu in halides too weakly against divalent Cu and the metal, by 0.3 to 0.5 eV for each Cu atom in our tests against measurement. So it makes the real CuCl, CuBr and CuI unstable, and halides with less Cu too stable.", "r²SCAN+rVV10 puts Cu's and Ag's filled d levels too high, so such a compound's gap is typically 0.6 to 1.1 eV too narrow, and can close."], "caution": "Some of these results are doubtful; see the notes after them.", "values": {"electron_frohlich_coupling": 3.48, "electron_polaron_binding_meV": 89, "electron_polaron_mass_m_e": 7.1, "hole_frohlich_coupling": 5.53, "hole_polaron_binding_meV": null, "hole_polaron_mass_m_e": null, "mean_longitudinal_polar_phonon_meV": 24}, "structure": {"cell": {"a": 6.503, "b": 6.576, "c": 6.653, "alpha": 81.19, "beta": 66.52, "gamma": 87.49}, "sites": [["Cu", "2i", 0.0062, 0.2683, 0.4738], ["C", "2i", 0.2579, 0.8032, 0.7881], ["C", "2i", 0.3009, 0.1343, 0.7116], ["C", "2i", 0.456, 0.0472, 0.1063], ["N", "2i", 0.1222, 0.8714, 0.6906], ["N", "2i", 0.1487, 0.0843, 0.6436], ["N", "2i", 0.3739, 0.9626, 0.8023], ["H", "2i", 0.28, 0.6453, 0.8477], ["H", "2i", 0.3065, 0.9628, 0.2288], ["H", "2i", 0.3665, 0.2874, 0.6928], ["H", "2i", 0.4163, 0.2088, 0.077], ["Cl", "2i", 0.2804, 0.533, 0.2952]], "relaxed_in": "r²SCAN+rVV10", "starting_structure": "a measured one from the Crystallography Open Database"}, "ground_state": {"method": "r²SCAN+rVV10", "program": "dft", "energy_above_hull_meV_per_atom": 238, "magnetic_order": "none"}, "notes_on_the_results": {"notes": ["ε∞ is 3.26 and ε₀ is 4.43, and 1/ε∞ − 1/ε₀, as a mean over directions, is 0.0826. The longitudinal polar modes that screen most lie between 10 and 30 meV.", "Electrons, at the zone-boundary point k = (0.5, 0, 0.5): the conductivity mass is 2.6, and α uses ⟨√m⟩² = 2.9. Summed over the polar modes, α is 3.48, and with a mean phonon of 24 meV the length √(ħ/2mω) is 7.4 Å. The polaron is bound by 88.6 meV, and its mass is 7.1. With the band's anisotropy, the coupling is taken to add to the polaron's mass as α = 4.21 would in a round band. By direction and band, the masses run from about 1.4 to 6.4 or more, so one mass stands for them only roughly.", "Holes, at the zone-boundary point k = (0, 0.5, 0): the conductivity mass is 6.5, and α uses ⟨√m⟩² = 7.3. Summed over the polar modes, α is 5.53, and with a mean phonon of 23 meV the length √(ħ/2mω) is 4.7 Å. The polaron is bound by 142 meV, and its mass is 65. With the band's anisotropy, the coupling is taken to add to the polaron's mass as α = 6.54 would in a round band. By direction and band, the masses run from about 3.6 to 18 or more, so one mass stands for them only roughly. The polaron's binding and mass count as no value, since so strongly coupled a carrier may well trap itself and hop, which a large polaron's model doesn't describe.", "The remaining notes are on the crystal's structure and ground state.", "Its volume ends 6% smaller than in the measured structure from which it began. The calculation leaves out thermal and zero-point expansion."]}, "run_times": {"this_property": ["r²SCAN+rVV10 finite-difference Γ-point phonons with their ground state (24 atoms, 60 k-points): 3.5 min on 16 vCPUs (AMD EPYC).", "r²SCAN DFPT permittivity and Born charges with their ground state (24 atoms, 60 k-points, further k-points of its own for the field's response): 23 s on 16 vCPUs (Intel Xeon).", "r²SCAN+rVV10 single point with band energies, 5 runs (24 atoms, 48 k-points): from 4 s (bands at 15 k-points) to 17 s (bands at 189 k-points) on 16 vCPUs, summing to 57 s.", "Together these used 78 vCPU-minutes."]}}